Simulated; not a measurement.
{"formula": "Ta5FeRu4", "space_group": "P4/mmm", "property": "Mössbauer parameters", "of": {"nucleus": "99Ru"}, "method": {"name": "r²SCAN", "program": "dft", "known_error": "In our tests its isomer shifts missed 11 measured ones by 0.06 mm/s on average, of a range of 1.9."}, "notes": ["The parameters are for atoms at rest. Velocities are for the γ ray of 89.4 keV. The coupling is eQVzz, for the excited level's tabulated quadrupole moment Q of +231 mb (Stone, IAEA, INDC(NDS)-0833, 2021). A site's number counts its element's sites in the structure's order.", "The hyperfine field rests on the calculated magnetic order, leaves out its orbital and dipolar parts, which can be as large, and isn't given as a value. In our tests on two oxides, with parallel spins, it was 0.9 and 2.9 times the measured one.", "The isomer shift is against Ru metal, from the density at the nucleus by a straight line that is fitted to the measured shifts of 11 sites. Four of those are complex ions, which we calculated in salts of our own choice. We haven't compared this nucleus's calculated couplings with measured ones.", "Spin–orbit coupling is left out, which can move the gradients at and beside Ta. In our tests it moved some heavy elements' by next to nothing, and Bi's in Bi₂Se₃ by over half.", "The gradients are those of the magnetic state, whose order, uneven filling of the orbitals or slight distortion can give a site a gradient or an asymmetry that the structure's symmetry forbids.", "The remaining notes are on the crystal's structure and ground state.", "r²SCAN puts the magnetic metals Cr, Fe and Co too low in energy beside many of their compounds, so one that has been made can seem unstable, most of all where that element is among its competing phases.", "r²SCAN can give a metal moments that are too large, or that the real one lacks, and can choose the wrong order."], "structure": {"cell": {"a": 3.074, "c": 16.428}, "sites": [["Ta", "1a", 0, 0, 0], ["Ta", "2g", 0, 0, 0.2052], ["Ta", "2g", 0, 0, 0.4075], ["Fe", "1d", 0.5, 0.5, 0.5], ["Ru", "2h", 0.5, 0.5, 0.1119], ["Ru", "2h", 0.5, 0.5, 0.3044]], "relaxed_in": "r²SCAN", "starting_structure": "a calculated one from the Alexandria database"}, "values": {"sites": {"Ru1": {"isomer_shift_mm_per_s": -0.01, "quadrupole_coupling_mm_per_s": -0.17, "Vzz_1e21_V_per_m2": -2.13, "asymmetry": 0, "Vzz_axis": "along c", "contact_hyperfine_field_T": null}, "Ru2": {"isomer_shift_mm_per_s": 0.02, "quadrupole_coupling_mm_per_s": -0.04, "Vzz_1e21_V_per_m2": -0.51, "asymmetry": 0, "Vzz_axis": "along c", "contact_hyperfine_field_T": null}}, "mean_isomer_shift_mm_per_s": 0.0}, "ground_state": {"method": "r²SCAN", "program": "dft", "energy_above_hull_meV_per_atom": 49, "magnetic_order": "ferromagnetic"}, "notes_on_the_results": {"notes": ["At Ru1 the calculation gives a contact hyperfine field of +0.3 T, counted as positive along the crystal's net spin moment.", "At Ru2 the calculation gives a contact hyperfine field of +1.9 T, counted as positive along the crystal's net spin moment.", "By Löwdin's projections, Ru1's d orbitals hold 7.33 electrons, and dxy + dx²−y² − (dxz + dyz)/2 − dz² is −0.07, with z along the axis of Vzz; Ru2's d orbitals hold 7.33 electrons, and dxy + dx²−y² − (dxz + dyz)/2 − dz² is +0.02, with z along the axis of Vzz. These counts move charge from anions to cations, so they compare only between sites with like neighbours, and to about 0.03 electron. A positive imbalance makes Vzz more positive, but uneven p orbitals, which aren't counted, often outweigh it."]}, "run_times": {"this_property": ["r²SCAN single point with electric field gradients, 2 runs (10 atoms, spin-polarised): 52 s (1,350 k-points) and 88 s (2,646 k-points) on 16 vCPUs (AMD EPYC).", "r²SCAN single point (10 atoms, 1,024 k-points, spin-polarised): 53 s on 16 vCPUs (AMD EPYC).", "Together these used 51 vCPU-minutes."]}}